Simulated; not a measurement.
{"defect": "Si in place of Ti", "place": "in the electrode's outer plane at interface 1", "stack": "orthorhombic Hf₀.₅Zr₀.₅O₂ between TiN(111) electrodes with 5.6 more O per nm²", "series": ["The electrode's outermost Ti site at interface 1, in a stack of orthorhombic Hf₀.₅Zr₀.₅O₂ between TiN(111) electrodes with 5.6 more O per nm², by what takes it", "Si in place of Ti, in a stack of orthorhombic Hf₀.₅Zr₀.₅O₂ between TiN(111) electrodes with 5.6 more O per nm², by its depth"], "model": "The clean cell has 374 atoms and an area of 160 Å², with sides of 15.2 and 10.5 Å. It repeats the electrode and the oxide with no vacuum, so it's a shorted capacitor with two interfaces, whose outer planes of metal are 18.1 Å apart. The electrode is 7 atomic planes of rock-salt TiN(111), ending in Ti. It's strained by +1.6% and +1.3% in the plane, to fit the oxide, which has r²SCAN's lattice. The oxide has 9 O atoms beyond its formula for each interface. Its interior is polarised across the layers, from interface 2 towards interface 1, and its planes of Hf and Zr alternate. From interface 1 to 2, its planes of 12 cations have 20, 24, 25, 24, 24, 24 and 21 O atoms before, between and after them. The oxide's first layer at interface 1 is polarised the other way, which makes a head-to-head wall about 5 Å in, with an extra O atom. The learned potential PET-MAD annealed its faces from 2200 K, with springs that kept the electrode whole and the layers from mixing. r²SCAN took the lowest of 3 such stacks, tried 14 local disturbances on it (none of the last round lowered it by over 0.06 eV), and relaxed its atoms and period. It is one model, and a real interface has many structures. The Zr atoms at the head-to-head wall can trap electrons, which then count in the charge state of a defect beside them.", "method": "Plane-wave PAW DFT, with waves that fade out about a cutoff of 510 eV and end at 561, a shifted 2×2×1 k-mesh and 0.2 eV of Gaussian smearing, extrapolated to none. The meta-GGA r²SCAN relaxed all the atoms. The screened hybrid HSE06, the meta-GGA LAK and the GGA PBEsol are single points on its structures. Each functional's last run had a search for lower electronic states, and a free spin unless a note says otherwise. A hybrid gives the oxide the widest gap of these, and is the least suited to the metal. The learned potential PET-MAD relaxed 11 starts at this site. r²SCAN relaxed 3 of the resulting forms. Before r²SCAN's lowest form was chosen, another learned potential relaxed 64 distortions of the best so far, and r²SCAN relaxed 1 of the new forms that it gave. The lattice is the clean stack's. Every formation energy includes r²SCAN's step to a 4×4×1 mesh, which is −0.00 eV. The oxide's band edges are its bulk's in the same functional, lined up by the potential at its inner atoms. The cell is neutral, so any charge on the defect comes from the electrodes, whose Fermi level sets it. Every value is for this cell's 6.3 × 10¹³ defects per cm², with no correction to a lone defect. Inside the oxide that density favours smaller charges, lowers a positive defect's levels and raises a negative one's. No value has vibrations or temperature.", "known_errors": "Against 10 measured barriers for electrons, in stacks with stoichiometric interfaces, HSE06 was 1.34 eV off on average (42% of their size), mostly too low. That failed our check, as it did no better between like cases than predicting no change. Against 8 measured barriers for electrons, in stacks with oxidised interfaces, HSE06 was 0.80 eV off on average (25% of their size), mostly too low. That failed our check, as it did no better between like cases than predicting no change. A defect's shift of the barrier had the measured sign in 9 of 9 cases in HSE06, as a median over sites, though 7 of those medians were under 0.1 eV. No formation energy or size of a shift was checked. Where this model's barriers differ from a real gate's, a defect inside the oxide can take another charge there, and its energy differs by about its charge times that. In r²SCAN, doubling the cell's area (at one k-point) lowered the formation energies of charged defects inside the oxide by 0.07 to 0.21 eV in HfO₂ (four cases, averaging 3.5% of their mean size) and by 0.4 to 0.5 eV in SiO₂ (three, 23%). It moved two in amorphous Al₂O₃ by −0.1 and +0.7 eV, the second of which had rebuilt the small cell's glass, and two at an interface by up to 0.06 eV. A harder search, from other random starts, agreed within 0.02 eV in 22 of 23 sampled cases, and lowered one O vacancy in a glass by 1.4 eV (23%). Both used only PET-MAD. Further starts from another learned potential lowered 5 of 50 cases by over 0.1 eV, by a median of 0.4 eV (19%) and up to 4.8, and the method says whether this case had those. No search annealed, so a lower form can still be missed, above all in a glass.", "notes": ["In LAK, r²SCAN and PBEsol the oxide's inner atoms hold a little charge at the Fermi level, in the tails of the electrode's states or in states of their own.", "The clean oxide has filled states of its own in its gap, 1.1 eV under the Fermi level in r²SCAN.", "With a free spin HSE06 makes a false magnet of this electrode (0.19 μB on its average atom), so its values here have no spin."], "conventions": "A formation energy exchanges atoms with Si and hcp Ti. A solid element has its r²SCAN structure and no spin, and a hybrid's energy for a metal is a doubtful zero. Edges and peaks count from the Fermi level, and the near atoms' places from the defect, with z rising through the oxide from interface 1 to 2. The barrier runs from the Fermi level to the oxide's conduction edge. The bands' shift fades towards a far electrode because the two are shorted. The barrier's shift follows that of the bands back to the nearer interface, and a positive one raises the electrode's effective work function.", "the_site_in_the_clean_stack_in_r²SCAN": [{"atom": "Ti121", "bonds_angstrom": ["N 2.06", "N 2.07", "N 2.08", "O 2.17", "O 2.17", "O 2.29"], "bader_charge": 1.76}], "formation_energy_eV": {"HSE06": 3.99, "LAK": 4.14, "r²SCAN": 4.03, "PBEsol": 3.64}, "electron_barrier_of_the_clean_interface_eV": {"HSE06": 0.32, "LAK": 0.12, "r²SCAN": 0.15, "PBEsol": 0.09}, "shift_of_that_barrier_eV": {"HSE06": -0.07, "LAK": -0.04, "r²SCAN": -0.04, "PBEsol": -0.02}, "agreement_of_the_functionals": {"formation_energy": "the same sign in all, with a spread of 0.50 eV, or 13% of its mean size", "shift_of_the_barrier": "within 0.02 eV of zero in some, with a spread of 0.05 eV"}, "relaxed_structure": {"r²SCAN": {"bonds_angstrom": {"Si375": {"N101": 1.78, "O363": 1.83, "N104": 1.85, "O143": 1.86, "N120": 1.86}}, "largest_move_of_a_host_atom_angstrom": {"within 5 Å": 0.31, "beyond": 0.08}, "near_atoms_angstrom": {"Si375": [0.0, 0.0, 0.0], "N101": [-0.03, 1.49, -0.98], "O363": [1.27, 0.65, 1.15], "N104": [1.32, -0.95, -0.89], "O143": [-1.2, 0.54, 1.32], "N120": [-1.35, -0.94, -0.87], "O142": [-0.21, -2.03, 1.54], "Ti83": [1.54, 0.71, -2.29], "Ti99": [-1.56, 0.7, -2.33], "Ti122": [1.56, 2.52, 0.02], "Ti138": [-1.56, 2.54, 0.0], "Ti82": [-0.03, -1.97, -2.28], "Ti125": [3.03, -0.19, 0.03], "Ti137": [-3.1, -0.2, 0.0], "Ti124": [1.56, -2.8, 0.03], "Ti140": [-1.53, -2.83, 0.05], "Hf156": [0.36, 1.67, 2.78]}}}, "other_minima_without_the_electronic_search": {"r²SCAN": [{"eV_higher": 1.14, "bonded_to": "three N and one O"}]}, "electrons": {"HSE06": {"oxide_edges_nearest_the_defect_in_the_clean_stack_eV": {"valence": -5.24, "conduction": 0.32}, "bader_charges": {"Si375": 3.1, "N101": -2.1, "O363": -1.53, "N104": -2.04, "O143": -1.55, "N120": -2.03}, "their_changes_from_the_clean_stack": {"N101": -0.16, "O363": -0.1, "N104": -0.11, "O143": -0.09, "N120": -0.09}, "shift_of_the_oxide's_bands_eV_by_distance_from_that_interface": {"4 Å": -0.04, "6 Å": -0.05, "9 Å": -0.04, "12 Å": -0.03, "14 Å": -0.03}}, "LAK": {"oxide_edges_nearest_the_defect_in_the_clean_stack_eV": {"valence": -4.46, "conduction": 0.12}, "bader_charges": {"Si375": 3.17, "N101": -2.13, "O363": -1.54, "N104": -2.08, "O143": -1.55, "N120": -2.07}, "their_changes_from_the_clean_stack": {"N101": -0.16, "O363": -0.1, "N104": -0.11, "O143": -0.09, "N120": -0.09}, "spin_on_the_near_atoms_muB": 0.0, "shift_of_the_oxide's_bands_eV_by_distance_from_that_interface": {"4 Å": -0.02, "6 Å": -0.03, "9 Å": -0.02, "12 Å": -0.02, "14 Å": -0.02}}, "r²SCAN": {"oxide_edges_nearest_the_defect_in_the_clean_stack_eV": {"valence": -4.3, "conduction": 0.15}, "bader_charges": {"Si375": 3.12, "N101": -2.08, "O363": -1.52, "N104": -2.02, "O143": -1.53, "N120": -2.01}, "their_changes_from_the_clean_stack": {"N101": -0.18, "O363": -0.11, "N104": -0.13, "O143": -0.1, "N120": -0.11}, "spin_on_the_near_atoms_muB": 0.0, "shift_of_the_oxide's_bands_eV_by_distance_from_that_interface": {"4 Å": -0.02, "6 Å": -0.03, "9 Å": -0.02, "12 Å": -0.02, "14 Å": -0.02}}, "PBEsol": {"oxide_edges_nearest_the_defect_in_the_clean_stack_eV": {"valence": -3.78, "conduction": 0.09}, "bader_charges": {"Si375": 2.99, "N101": -1.98, "O363": -1.46, "N104": -1.91, "O143": -1.48, "N120": -1.9}, "their_changes_from_the_clean_stack": {"N101": -0.19, "O363": -0.11, "N104": -0.13, "O143": -0.1, "N120": -0.11}, "spin_on_the_near_atoms_muB": 0.0, "shift_of_the_oxide's_bands_eV_by_distance_from_that_interface": {"4 Å": -0.02, "6 Å": -0.02, "9 Å": -0.01, "12 Å": -0.01, "14 Å": -0.01}}}, "run_times": ["search of the defect's forms with the learned potential PET-MAD (374 atoms): 292 s on 16 vCPUs (AMD EPYC).", "relaxation with r²SCAN, 5 runs (374 atoms): 123 to 959 s each on 32 vCPUs (AMD EPYC, AMD EPYC 9755, Intel Xeon).", "single point with r²SCAN, 4 runs (374 atoms): 703 to 3,009 s each on 32 vCPUs (AMD EPYC, AMD EPYC 9755).", "relaxations with a learned potential, and not DFT (374 atoms): 27 s on one shared H100.", "single point with HSE06, 2 runs (374 atoms): 148 to 2,319 s each on one H200.", "run in the DFT code that needed a larger machine (374 atoms): 2,830 s on 60 vCPUs (Intel Xeon).", "single point with HSE06 (374 atoms): 162 s on one H100.", "single point with LAK, 2 runs (374 atoms): 1,137 to 2,457 s each on 32 vCPUs (AMD EPYC, Intel Xeon).", "single point with PBEsol, 2 runs (374 atoms): 508 to 694 s each on 32 vCPUs (AMD EPYC)."]}